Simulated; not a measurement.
{"formula": "YMo2Ge2C", "space_group": "P4/mmm", "property": "plasma frequency and Fermi velocity", "method": {"name": "r²SCAN", "program": "The DFT code and BoltzTraP2 26.3.1", "known_error": "In our tests on 28 metals, its plasma frequencies missed the measured ones by 13% in the median and were mostly too high, most of all in the magnets Fe and FeSn, at 1.7 and 2.6 times the measured."}, "notes": ["BoltzTraP2 interpolated the bands from 205 irreducible k-points. The sums over the Fermi surface are at 300 K, without spin–orbit coupling. The plasma frequency is Drude's, unscreened. All electrons are taken to have one mean free path λ, which isn't calculated. Correlations that make electrons heavier are left out."], "structure": {"cell": {"a": 4.22, "c": 5.473}, "sites": [["Y", "1a", 0, 0, 0], ["Mo", "2e", 0, 0.5, 0.5], ["Ge", "2h", 0.5, 0.5, 0.2186], ["C", "1b", 0, 0, 0.5]], "relaxed_in": "r²SCAN", "starting_structure": "a calculated one from the Alexandria database"}, "values": {"plasma_frequency_eV": 3.71, "rms_fermi_velocity_1e5_m_per_s": 4.13, "resistivity_times_mean_free_path_1e-16_ohm_m2": 16.1, "lowest_plasma_frequency_eV": 3.41, "highest_plasma_frequency_eV": 3.85, "resistivity_times_mean_free_path_along_best_axis_1e-16_ohm_m2": 15.4, "resistivity_times_mean_free_path_along_worst_axis_1e-16_ohm_m2": 17.7}, "ground_state": {"method": "r²SCAN", "program": "dft", "energy_above_hull_meV_per_atom": 79, "magnetic_order": "none"}, "notes_on_the_results": {"notes": ["The plasma frequency is 3.85 eV in the ab plane and 3.41 along c, with a root mean square of 3.71. On their own k-mesh, these sums have 0.50 states per eV and atom at the Fermi level.", "The resistivity times λ is 15.4 × 10⁻¹⁶ Ω m² in the ab plane and 17.7 along c, with a harmonic mean of 16.1."]}, "run_times": {"this_property": ["r²SCAN single point with band energies, 3 runs (6 atoms, 490 k-points): from 9 s (bands at 84 k-points) to 14 s (bands at 320 k-points) on 4 vCPUs (Intel Xeon), summing to 33 s.", "BoltzTraP2, band interpolation and Boltzmann transport, 2 runs (6 atoms): 5 s (5 bands, 84 irreducible k-points) and 6 s (6 bands, 205 irreducible k-points) on 4 vCPUs (Intel Xeon).", "Together these used 2.9 vCPU-minutes."]}}